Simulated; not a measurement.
{"formula": "LaAu3F12", "space_group": "R-3c", "property": "Bader charges", "method": {"name": "r²SCAN, with Bader's analysis of the density", "program": "our DFT code", "known_error": "In our tests on over 100 crystals, our DFT code's and VASP's mean charges of an element differed by 0.01 e in the median, and by about 0.3 e at most, in perchlorates, where our DFT code's match a calculation with all the electrons."}, "notes": ["Sites are numbered by element in the order of the structure's list, and are given only where an element's atoms differ by 0.05 e or more.", "A Bader charge is not an oxidation state: in a salt it's usually smaller, and in an alloy it also counts how the atoms share the space.", "Our own script averages the atoms' charges, and gives any maximum of the density on a bond between two like atoms of a non-metal or metalloid to those atoms.", "The values leave out spin–orbit coupling.", "The remaining notes are on the crystal's structure and ground state.", "In our tests on compounds of Rh, Ir, Pd, Pt or Au with oxygen or a halogen, the gap in r²SCAN was typically 30 to 50% narrower than HSE06's, which may itself be too wide.", "With spin–orbit coupling a gap in r²SCAN is usually too narrow, so it needn't be nearer the real one than the gap without."], "caution": "The crystal's structure or ground state is in some doubt; see the notes after the results.", "values": {"mean_charges_e": {"La": 2.47, "Au": 1.58, "F": -0.6}, "charges_of_unlike_sites_e": {"F1": -0.63, "F2": -0.55, "F3": -0.61}, "mean_basin_volumes_Å3": {"La": 17.1, "Au": 19.5, "F": 14.9}}, "structure": {"cell": {"a": 10.636, "c": 16.287}, "sites": [["La", "6a", 0, 0, 0.25], ["Au", "18e", 0.4118, 0, 0.25], ["F", "18e", 0.2283, 0, 0.25], ["F", "18e", 0.5909, 0, 0.25], ["F", "36f", 0.0146, 0.1629, 0.8614]], "relaxed_in": "r²SCAN", "starting_structure": "a calculated one from the Open Quantum Materials Database"}, "ground_state": {"method": "r²SCAN", "program": "our DFT code", "energy_above_hull_meV_per_atom": 0, "magnetic_order": "none"}, "notes_on_the_results": {"notes": ["The basins leave out 4% of the cell, where the density is under 0.001 electrons per bohr³.", "The remaining notes are on the crystal's structure and ground state.", "The crystal's relaxation moved far from the starting structure.", "The ground state's band edges weren't searched for again with spin–orbit coupling, so its gap with that may be too wide."]}, "run_times": {"this_property": ["Our DFT code, r²SCAN single point with Bader charges (32 atoms, 80 k-points): 14 s on 16 vCPUs (AMD EPYC)."]}}